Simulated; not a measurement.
{"film": "amorphous In–Ga–Zn oxide (In:Ga:Zn = 3:2:1)", "defect": "an oxygen vacancy", "method": "Plane-wave PAW DFT in VASP 6.6.1, with the potentials In_d, Ga_d_GW, Zn, O and H, at 450 eV, in a periodic amorphous cell of about 72 metal atoms, made self-consistent at the one k-point (¼, ¼, ¼). Each run begins with a rough one in PBEsol, which in a charged cell gives a BRMIX warning, as it starts from neutral atoms. Every run is a single point at a structure that r²SCAN relaxed in our DFT code, in a cell that a learned potential had quenched. A defect's structure is a minimum from a search about one site. It needn't be the lowest there, nor its charge the stable one. The cell has one defect for about 100 O, and a uniform background cancels any charge. Its O are matched to the perfect film's by the least movement, which also names any vacant site, and a distance from the defect is from the nearest of that site and its H. The O K edge is the absorption of X-rays by one O's 1s electron, in the dipole approximation, as the mean of three polarisations. The cell is made self-consistent, without spin, with a whole 1s electron or half of one taken from that O and from the cell, in the meta-GGA r²SCAN or LAK. With that density held, the empty levels are found at four special k-points. A line's energy is its level, plus the cost in total energy of the whole hole in the same functional, plus one constant for each method, which puts crystalline ZnO's highest peak at 537.6 eV, the median of seven published spectra, which span 1.1 eV. Lines are Gaussians, 1 eV wide at half height, and there are no vibrations or excitations of a second electron. Everything is for 528 to 548 eV. The edge is where the cross-section first reaches 0.25 Mb, the mean energy is weighted by it, and a peak is a maximum that stands out by 3% of the highest. An initial-state shift is the depth of r²SCAN's 1s level with no hole, less the mean in the perfect cell. For that, the levels of the half of the atoms that lie furthest from the defect are aligned with the perfect cell's. The O is the hydroxyl's, or at a vacancy the one within 4 Å whose level the vacancy changes most, up or down. It's compared with the O at the same site of the perfect film. A film's spectrum would be the mean over all its O. The initial-state shifts aren't corrected for the charged defect's periodic images or background. In, Ga and Zn count as bonded to O within 2.65, 2.35 and 2.5 Å, and to H within 2.45, 2.2 and 2.25, and H to O within 1.3.", "film's_making": "The film is modelled by 8 cubic, periodic and stoichiometric cells of 174 atoms, with no surface and no hydrogen of their own. A learned potential cooled each from a melt, at 10 K/ps from 1,900 to 700 K, at no pressure. r²SCAN relaxed the cells to zero pressure, though a cube keeps a shear stress of about 1 GPa, and aged them: it put a vacancy (neutral, and +2) or a proton at each O, or a hydride beside each metal atom, relaxed, undid that and relaxed again, and kept any form that was over 0.04 eV lower with no O–O or metal–metal bond. A wider search can still find lower ones. A sputtered or ALD film isn't made so, and its structure may differ.", "known_errors": "At three sites in r²SCAN with a whole hole, a 3×3×3 mesh in place of the four k-points changed the cross-section by 1% on average, and moved the edge and peaks by at most 0.1 eV, though a faint peak can come or go. No larger cell was tried, and no second code has repeated a spectrum.", "lab_check": "Six measured peaks of crystalline β-Ga₂O₃, In₂O₃ and Mg(OH)₂ were compared with our nearest ones. On the scale that we had fixed beforehand, from the highest peaks of ZnO and MgO, r²SCAN's with a whole hole were 1.0 eV off on average, or 30% of the peaks' spacing, which misses our bar of 15%. That matched different peaks of MgO, so after seeing the spectra we set the scale here on ZnO alone. On it the miss is 0.5 eV (15%) with a whole hole in either functional, which is no fresh test. Half a hole does as well on the oxides, but gives no separate first peak in the hydroxide. The heights weren't checked, and we found no measured spectrum of a film like these or of a defect.", "series": "O K edges: oxygen vacancies in amorphous In–Ga–Zn oxide (In:Ga:Zn = 3:2:1)", "cell": {"name": "cell 7, site 76", "atoms_with_no_defect": "In36 Ga24 Zn12 O102", "side_Å": 13.07, "film's_density_g/cm³": 6.15}, "charge": "+2", "metals_about_the_vacant_site_in_the_perfect_film": "In4", "atoms_within_4_Å_of_the_defect_or_described_below,_by_their_numbers_in_this_cell,_xyz_in_Å": "the vacant site: 0.00 0.00 0.00; O 88: 1.22 -1.13 0.66; In 34: 2.02 0.77 0.61; In 12: -2.25 0.38 0.64; In 0: -0.13 1.16 -2.16; O 83: 1.84 0.41 -1.62; In 14: 1.09 -1.88 -1.24; O 154: -0.52 -1.01 -2.34; O 133: -1.44 -0.53 2.26; O 99: -2.13 1.24 -1.23; In 27: 0.54 -1.19 2.69; O 135: 1.31 2.67 0.78; O 123: 1.31 0.85 2.73; O 115: -3.14 -1.26 -0.42; O 147: -0.36 -3.37 -0.68; O 140: -0.18 3.15 -1.80; Ga 48: 0.60 2.81 2.47; In 32: -2.02 -2.68 -1.79; O 76: -1.10 2.28 2.92", "O": "atom 99", "is": "the most changed O within 4 Å", "neighbours_(and_how_many_O_each_metal_has)": "In at 2.06 Å (4 O), In at 2.21 Å (5 O), In at 2.21 Å (6 O), In at 2.37 Å (6 O)", "from_the_defect_Å": 2.76, "in_the_perfect_film": "In at 2.16 Å (6 O), In at 2.16 Å (5 O), In at 2.18 Å (5 O), In at 2.24 Å (6 O)", "moved_from_there_Å": 0.15, "initial-state_shift_in_r²SCAN_eV": 0.77, "of_which_the_change_from_the_perfect_film_eV": 0.69, "absorption_in_the_perfect_film": {"cross-section_in_Mb_at_every_0.5_eV_from_528_eV": {"r²SCAN, whole hole": "0.00 0.00 0.00 0.00 0.00 0.01 0.04 0.12 0.28 0.55 0.91 1.14 1.00 0.71 0.56 0.57 0.65 0.79 0.97 1.06 0.93 0.90 0.88 0.70 0.57 0.50 0.37 0.29 0.26 0.26 0.26 0.26 0.27 0.25 0.22 0.21 0.23 0.22 0.22 0.22 0.25", "r²SCAN, half a hole": "0.00 0.00 0.00 0.00 0.01 0.04 0.09 0.18 0.31 0.55 0.93 1.13 0.99 0.73 0.61 0.64 0.70 0.82 1.11 1.18 1.13 1.24 1.18 0.98 0.85 0.69 0.50 0.40 0.37 0.35 0.33 0.34 0.32 0.27 0.26 0.26 0.25 0.24 0.23 0.25 0.29", "LAK, whole hole": "0.00 0.00 0.00 0.00 0.00 0.01 0.04 0.13 0.30 0.55 0.88 1.08 0.97 0.72 0.59 0.58 0.63 0.75 0.93 1.03 0.90 0.86 0.84 0.67 0.55 0.48 0.37 0.28 0.26 0.26 0.26 0.25 0.26 0.24 0.21 0.21 0.22 0.22 0.22 0.22 0.24"}, "peaks_in_eV_(and_Mb)": {"r²SCAN, whole hole": "533.5 (1.14), 537.4 (1.07)", "r²SCAN, half a hole": "533.5 (1.13), 537.3 (1.20), 538.6 (1.26)", "LAK, whole hole": "533.5 (1.08), 537.4 (1.03)"}, "edge_eV": {"r²SCAN, whole hole": 531.91, "r²SCAN, half a hole": 531.79, "LAK, whole hole": 531.88}, "mean_energy_eV": {"r²SCAN, whole hole": 537.89, "r²SCAN, half a hole": 538.12, "LAK, whole hole": 537.88}}, "absorption_with_the_defect": {"cross-section_in_Mb_at_every_0.5_eV_from_528_eV": {"r²SCAN, whole hole": "0.00 0.00 0.00 0.00 0.03 0.18 0.32 0.37 0.52 0.67 0.82 0.96 0.90 0.70 0.54 0.54 0.57 0.62 0.72 0.84 0.81 0.66 0.58 0.56 0.51 0.46 0.45 0.42 0.36 0.32 0.29 0.29 0.32 0.36 0.39 0.37 0.36 0.35 0.33 0.30 0.30", "r²SCAN, half a hole": "0.00 0.00 0.00 0.01 0.06 0.19 0.33 0.52 0.67 0.75 0.88 1.01 0.96 0.79 0.67 0.67 0.69 0.71 0.83 1.01 0.97 0.82 0.78 0.73 0.62 0.58 0.57 0.52 0.45 0.39 0.35 0.36 0.39 0.43 0.43 0.42 0.42 0.38 0.33 0.33 0.36", "LAK, whole hole": "0.00 0.00 0.00 0.01 0.08 0.27 0.33 0.34 0.49 0.63 0.80 0.95 0.88 0.67 0.54 0.56 0.55 0.59 0.70 0.81 0.79 0.64 0.55 0.53 0.48 0.44 0.44 0.41 0.35 0.31 0.29 0.28 0.31 0.35 0.38 0.36 0.35 0.34 0.32 0.29 0.30"}, "peaks_in_eV_(and_Mb)": {"r²SCAN, whole hole": "533.6 (0.97), 537.7 (0.86), 545.0 (0.39)", "r²SCAN, half a hole": "533.6 (1.01), 537.6 (1.03), 544.7 (0.44)", "LAK, whole hole": "533.6 (0.96), 537.7 (0.83), 545.0 (0.38)"}, "edge_eV": {"r²SCAN, whole hole": 530.67, "r²SCAN, half a hole": 530.72, "LAK, whole hole": 530.45}, "mean_energy_eV": {"r²SCAN, whole hole": 538.1, "r²SCAN, half a hole": 538.15, "LAK, whole hole": 538.05}}, "change_from_the_perfect_film_eV": {"edge": {"r²SCAN, whole hole": -1.24, "r²SCAN, half a hole": -1.06, "LAK, whole hole": -1.43}, "mean energy": {"r²SCAN, whole hole": 0.21, "r²SCAN, half a hole": 0.02, "LAK, whole hole": 0.18}}, "run_times": ["r²SCAN ground state, with core levels and field gradients, in VASP, 2 runs (173 to 174 atoms): 408 to 1,096 s each on 16 vCPUs (AMD EPYC, Intel Xeon).", "r²SCAN single point with a core hole, and its absorption at that density, in VASP, 2 runs (173 to 174 atoms): 2,732 to 3,390 s each on 16 vCPUs (AMD EPYC).", "r²SCAN single point with half a core hole, and its absorption at that density, in VASP, 2 runs (173 to 174 atoms): 2,416 to 3,771 s each on 16 vCPUs (Intel Xeon).", "LAK single point with a core hole, and its absorption at that density, in VASP, 2 runs (173 to 174 atoms): 2,838 to 3,361 s each on 16 vCPUs (Intel Xeon).", "LAK ground state, with core levels and field gradients, in VASP, 2 runs (173 to 174 atoms): 585 to 807 s each on 16 vCPUs (AMD EPYC, Intel Xeon)."]}